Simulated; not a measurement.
{"formula": "MgHfRh2", "space_group": "Fm-3m", "property": "plasma frequency and Fermi velocity", "method": {"name": "r²SCAN", "program": "The DFT code and BoltzTraP2 26.3.1", "known_error": "In our tests on 28 metals, its plasma frequencies missed the measured ones by 13% in the median and were mostly too high, most of all in the magnets Fe and FeSn, at 1.7 and 2.6 times the measured."}, "notes": ["BoltzTraP2 interpolated the bands from 1771 irreducible k-points. The sums over the Fermi surface are at 300 K, without spin–orbit coupling. The plasma frequency is Drude's, unscreened. All electrons are taken to have one mean free path λ, which isn't calculated. Correlations that make electrons heavier are left out."], "structure": {"cell": {"a": 6.329}, "sites": [["Mg", "4a", 0, 0, 0], ["Hf", "4b", 0.5, 0.5, 0.5], ["Rh", "8c", 0.25, 0.25, 0.25]], "relaxed_in": "r²SCAN", "starting_structure": "a calculated one from the Open Quantum Materials Database"}, "values": {"plasma_frequency_eV": 3.09, "rms_fermi_velocity_1e5_m_per_s": 5.22, "resistivity_times_mean_free_path_1e-16_ohm_m2": 29.0}, "ground_state": {"method": "r²SCAN", "program": "dft", "energy_above_hull_meV_per_atom": 0, "magnetic_order": "none"}, "notes_on_the_results": {"notes": ["On their own k-mesh, these sums have 0.21 states per eV and atom at the Fermi level."]}, "run_times": {"this_property": ["r²SCAN single point with band energies, 8 runs (4 atoms, 9×9×9 k-mesh): from 7 s (bands at 56 k-points) to 16 s (bands at 320 k-points) on 4 vCPUs (AMD EPYC), summing to 89 s.", "r²SCAN single point with band energies (4 atoms, 9×9×9 k-mesh, bands at 1,771 k-points): 13 s on 16 vCPUs (AMD EPYC).", "BoltzTraP2, band interpolation and Boltzmann transport, 5 runs (4 atoms, 3 bands): from 8 s (286 irreducible k-points) to 42 s (1,771 irreducible k-points) on 4 vCPUs (Intel Xeon), summing to 84 s.", "Together these used 15 vCPU-minutes."]}}